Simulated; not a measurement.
{"formula": "Na5Co3F12", "space_group": "P-62m", "property": "electric field gradients and quadrupole couplings", "method": {"name": "r²SCAN+U (U = 2.3 eV on Co)", "program": "dft", "known_error": "In our tests on 74 crystals, none a known magnet or with a U, 83 quadrupole couplings lay typically 10% from the measured ones, but small ones can be far off, and in four salts with nearly degenerate d orbitals Fe's Mössbauer splittings were mostly 1.6 to 3 times too large."}, "notes": ["The gradients are for atoms at rest. Vzz is the tensor's principal value of largest size. A coupling is the size of eQVzz/h, for the isotope's tabulated quadrupole moment Q (Stone, IAEA, INDC(NDS)-0833, 2021). A site's number counts its element's sites in the structure's order.", "The gradients are those of the magnetic state, whose order, uneven filling of the orbitals or slight distortion can give a site a gradient or an asymmetry that the structure's symmetry forbids. Where it makes a site's atoms differ, the largest is given. An NQR line leaves out the hyperfine field of that order, which would split it.", "The remaining notes are on the crystal's structure and ground state.", "r²SCAN+U can choose the wrong magnetic order, or give one to a crystal that really has none."], "caution": "Some of these results are doubtful; see the notes after them.", "values": {"sites": {"Na1": {"Vzz_1e21_V_per_m2": -0.28, "asymmetry": 0.0, "Vzz_axis": "along c", "isotope": "23Na", "quadrupole_coupling_size_MHz": 0.713, "highest_NQR_line_MHz": 0.357}, "Na2": {"Vzz_1e21_V_per_m2": 0.82, "asymmetry": 0.13, "Vzz_axis": "along c", "isotope": "23Na", "quadrupole_coupling_size_MHz": 2.06, "highest_NQR_line_MHz": 1.04}, "Co": {"Vzz_1e21_V_per_m2": -8.55, "asymmetry": 0.88, "isotope": "59Co", "quadrupole_coupling_size_MHz": 86.8, "highest_NQR_line_MHz": 17.1}, "F1": {"Vzz_1e21_V_per_m2": 4.54, "asymmetry": 0.54}, "F2": {"Vzz_1e21_V_per_m2": 4.64, "asymmetry": 0.3}, "F3": {"Vzz_1e21_V_per_m2": 4.56, "asymmetry": 0.5}}}, "structure": {"cell": {"a": 9.308, "c": 3.173}, "sites": [["Na", "2c", "1/3", "2/3", 0], ["Na", "3f", 0.2887, 0, 0], ["Co", "3g", 0.6659, 0, 0.5], ["F", "3f", 0.5326, 0, 0], ["F", "3f", 0.8048, 0, 0], ["F", "6k", 0.2051, 0.4453, 0.5]], "relaxed_in": "r²SCAN+U (U = 2.3 eV on Co)", "starting_structure": "a calculated one from the Alexandria database"}, "ground_state": {"method": "r²SCAN+U", "program": "dft", "energy_above_hull_meV_per_atom": 16, "magnetic_order": "ferromagnetic", "kind_of_order_is_decided_in_this_method": false}, "notes_on_the_results": {"notes": ["At Co, F1, F2 and F3, a coarser mesh of k-points may change the gradient by up to a quarter, or by 0.04 × 10²¹ V/m² where it is small.", "Where the asymmetry is near 1, Vzz's sign and axis say little.", "The remaining notes are on the crystal's structure and ground state.", "The magnetic order is undecided, since the lowest states are too close to rank with confidence.", "The electrons with a U may settle in several states, and this is the lowest that a search found in this cell.", "The crystal comes out as a metal with its U, which suits insulators: a U favours moments, and an order of charges or orbitals that would open a gap can be missed."]}, "run_times": {"this_property": ["r²SCAN+U single point with electric field gradients, 2 runs (20 atoms, spin-polarised): 1.7 min (432 k-points) and 2.0 min (980 k-points) on 16 vCPUs (Intel Xeon)."]}}